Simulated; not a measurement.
{"formula": "Na2SrMg(PO4)2", "space_group": "C2/c", "property": "surface energy and band edges", "of": {"face": "(1 0 2)", "termination": "Na (out of Na2SrMgO2), with O at 1.34 Å, O at 1.51 Å, O at 1.78 Å, P at 2.29 Å, NaSrMgO2 (out of Na2SrMgO2) at 2.66 Å and P at 3.01 Å beneath it as cut"}, "method": {"name": "r²SCAN on a slab, with HSE06 for the band edges that are marked so", "program": "dft", "known_error": "In our tests on ten faces, ionisation energies were on average 0.4 eV off in HSE06 and 0.8 in r²SCAN, and up to 1.1 and 1.7 too low (MgO), and seven faces' affinities 0.3 and 0.4 eV off on average, and up to 0.9 and 1.2; the surface energy is untested."}, "notes": ["The band edges are the crystal's own, and leave out the face's states in the gap.", "The cut isn't flat, but goes round some atoms.", "The cut breaks 26.8 Na–O (2.43 to 2.87 Å), 6.7 Mg–O (2.07 Å) and 6.7 Sr–O (2.68 to 3.01 Å) bonds per nm², for the two new faces together.", "The slab is bare and stoichiometric. A learned potential (PET-OMat) chose its cut and starting positions, from which r²SCAN relaxed it, with its middle held. A reconstruction may have been missed.", "The remaining notes are on the crystal's structure and ground state.", "The gap in r²SCAN is typically 20 to 30% too narrow, by our tests."], "caution": "Some of these results are doubtful; see the notes after them.", "values": {"surface_energy_J_per_m2": 0.84, "ionisation_energy_eV": 4.86, "electron_affinity_eV": -1.2, "ionisation_energy_hse06_eV": 5.69, "electron_affinity_hse06_eV": -1.43, "filled_surface_states_above_valence_top_eV": 0.19, "tensile_surface_stress_averaged_over_directions_N_per_m": 0.8, "outer_atoms_move_out_from_slab_middle_A": {"Na": -0.34}}, "structure": {"cell": {"a": 9.068, "b": 5.297, "c": 13.475, "beta": 89.94}, "sites": [["Na", "8f", 0.1674, 0.4767, 0.4111], ["Sr", "4e", 0, 0.9408, 0.25], ["Mg", "4a", 0, 0, 0], ["P", "8f", 0.1672, 0.4798, 0.1328], ["O", "8f", 0.0711, 0.2464, 0.1093], ["O", "8f", 0.1012, 0.2878, 0.5788], ["O", "8f", 0.1726, 0.4674, 0.7437], ["O", "8f", 0.1764, 0.065, 0.909]], "relaxed_in": "r²SCAN", "starting_structure": "a calculated one from the Open Quantum Materials Database", "slab": {"atoms": 168, "thickness_A": 16.2, "surface_cell": {"a": 5.3, "b": 22.58, "gamma": 90.0}}}, "ground_state": {"method": "r²SCAN", "program": "dft", "energy_above_hull_meV_per_atom": 0, "magnetic_order": "none"}, "notes_on_the_results": {"notes": ["The slab's lowest empty level lies 1.7 eV below the crystal's conduction band. It isn't counted as a state of the face, since it is bound by under 0.7 eV, if at all, and so probably spreads into the vacuum.", "The gap is wider than any in our tests, so the band edges may be off by more than in those."]}, "run_times": {"this_property": ["The learned potential PET-OMat, first guess at the structure, which DFT may not use (28 atoms): 15 s on 4 vCPUs (AMD EPYC).", "The learned potential PET-OMat, screening and relaxations of candidate slabs, 3 runs (at most 128 atoms): from 3.1 min (1 face) to 23 min (16 faces) on 16 vCPUs (AMD EPYC), summing to 30 min.", "r²SCAN relaxation in a fixed cell, 6 runs (cell with vacuum): from 25 s (56 atoms, 8 k-points, 5 steps) to 2.2 min (140 atoms, 8 k-points, 8 steps) on 16 vCPUs, summing to 7.4 min.", "r²SCAN single point, 10 runs: from 11 s (56 atoms, 24 k-points) to 74 s (168 atoms, 4 k-points, cell with vacuum) on 16 vCPUs (AMD EPYC), summing to 7.0 min.", "r²SCAN single point, 2 runs (28 atoms): 24 s (48 k-points) and 29 s (36 k-points) on 4 vCPUs (AMD EPYC).", "r²SCAN single point with band energies, 3 runs (cell with vacuum): from 1.7 min (140 atoms, 8 k-points, bands at 22 k-points) to 2.6 min (168 atoms, 4 k-points, bands at 13 k-points) on 16 vCPUs (AMD EPYC), summing to 6.3 min.", "r²SCAN single point with band energies, 2 runs (28 atoms, bands at 1 k-point): 12 s (30 k-points) and 13 s (24 k-points) on 4 vCPUs (AMD EPYC).", "HSE06 single point with band energies (28 atoms, 24 k-points, bands at 2 k-points): 21 s on 16 vCPUs (AMD EPYC).", "HSE06 single point, 3 runs (cell with vacuum): from 49 s (56 atoms, 6 k-points) to 3.3 min (112 atoms, 3 k-points) on 16 vCPUs (AMD EPYC), summing to 5.4 min.", "Together these used 15 vCPU-hours.", "These runs were for 3 cuts of its faces together."]}}